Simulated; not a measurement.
{"material": "amorphous Hf₀.₈Y₀.₂O₁.₉ on 4H-SiC", "family": "amorphous insulators on GaN and silicon carbide", "design": {"channel": "4H-SiC", "host": "Hf", "guest": "Y", "share": 0.2, "nitrogen": 0}, "what": "one periodic stack of amorphous Hf₀.₈Y₀.₂O₁.₉ and 4H-SiC(0001), with two interfaces", "formula": "Hf24Y6C120H24O69Si120", "method": "Quenched from the melt with the learned potential PET-MAD, and partly relaxed in r²SCAN with the channel's inner planes held. The barriers use this stack's line-up, HSE06 edges for the channel, and dielectric-dependent PBE0 edges for the vibrating glass. The channel is two mirrored halves, whose backs are capped with hydrogen and face each other across a gap.", "check_against_measurements": {"summary": "Barriers for holes were compared with 18 photoemission values from three groups, mostly of simple oxides on GaN. A change of insulator within one group's values was 0.63 eV off, against 1.03 eV for predicting no change, but among the metal oxides alone it was hardly better than predicting no change. Barriers for electrons failed the same check (1.6 eV off, no better than no change), and oxynitrides, the interface's own dipole and the other properties are unchecked.", "properties": {"barrier for holes": {"bar": "missed, with an error in a change of 0.63 eV, where 0.5 was allowed and predicting no change gives 1.03", "least_change_taken_as_resolved": "0.65 eV"}}, "failed": {"barrier for electrons": "an error in a change of 1.63 eV, against a bar of 0.50 and 1.60 for predicting no change"}}, "known_limit": "Against 12 measured cases on GaN and SiC, ten of this method's conduction edges were within about 0.8 eV, as often high as low. MgO's was about 3 eV too low, and that of an oxide of Al and Ti 1.5 eV too high. So a change in the barrier for electrons between insulators was no better than predicting none.", "caveats": ["By our own rule, a cell is partly crystallised if its cations' strongest Bragg peak is over half a perfect crystal's. Glassy ones have 0.15 to 0.4 of it, and some lie between.", "The hybrid's gaps of these glasses can miss those of real films by about 2 eV either way. Silica's is 9.9 eV against a measured 8.9 (Afanas'ev and Stesmans, 2000), and MgO's barriers on GaN are 2.3 eV for holes and 0.1 for electrons, against a measured 1.2 and 2.8 (Supardan and colleagues, 2019)."], "against_photoemission": "This very pair wasn't compared. In the check's HfO₂ on 4H-SiC, the insulator's conduction edge over the channel's valence edge is 0.23 eV above one group's measured value, and the barrier for holes is 0.57 eV above one group's measured value. This design may miss by another amount.", "quench_ps": 13.8, "partly_crystallised": false, "strongest_bragg_peak_of_the_cations": 0.364, "barriers_ev": {"electrons": 1.045, "holes": 2.084}, "r2scan_gap_at_one_k_point_ev": 2.053, "largest_force_left_ev_angstrom": 0.153, "structure_from_learned_potential": {"lattice_angstrom": [[9.228, 5.328, 0.0], [-9.228, 5.328, 0.0], [0.0, 0.0, 43.801]], "sites_fractional": [["Si", 0.9966, 0.4954, 0.6273], ["Si", 0.1655, 0.8342, 0.6255], ["Si", 0.9947, 0.9964, 0.626], ["Si", 0.1645, 0.3335, 0.6256], ["Si", 0.3377, 0.6643, 0.6254], ["Si", 0.3323, 0.1677, 0.6255], ["Si", 0.5057, 0.5015, 0.6236], ["Si", 0.6672, 0.8286, 0.627], ["Si", 0.5001, 0.9971, 0.6266], ["Si", 0.662, 0.3248, 0.6295], ["Si", 0.8327, 0.6631, 0.6275], ["Si", 0.8318, 0.1629, 0.6257], ["C", 0.1669, 0.6653, 0.6127], ["C", 0.333, 0.0003, 0.6122], ["C", 0.1641, 0.1651, 0.6119], ["C", 0.3347, 0.4976, 0.611], ["C", 0.5019, 0.8315, 0.612], ["C", 0.5007, 0.3311, 0.6118], ["C", 0.6702, 0.6669, 0.611], ["C", 0.8303, 0.996, 0.6111], ["C", 0.6654, 0.1643, 0.6119], ["C", 0.8296, 0.4946, 0.6135], ["C", 0.9981, 0.8304, 0.6119], ["C", 0.9985, 0.332, 0.6118], ["Si", 0.1664, 0.6664, 0.5687], ["Si", 0.3333, 0.0002, 0.5685], ["Si", 0.1661, 0.1664, 0.5684], ["Si", 0.3334, 0.4996, 0.5679], ["Si", 0.5009, 0.8334, 0.5685], ["Si", 0.5006, 0.3327, 0.5684], ["Si", 0.6678, 0.6673, 0.5681], ["Si", 0.8323, 0.999, 0.5683], ["Si", 0.6664, 0.1667, 0.5688], ["Si", 0.8322, 0.4985, 0.5693], ["Si", 0.9993, 0.8325, 0.5685], ["Si", 0.9995, 0.3332, 0.5684], ["C", 0.1667, 0.5, 0.5539], ["C", 0.3333, 0.8333, 0.5539], ["C", 0.1667, 1.0, 0.5539], ["C", 0.3333, 0.3333, 0.5539], ["C", 0.5, 0.6667, 0.5539], ["C", 0.5, 0.1667, 0.5539], ["C", 0.6667, 0.5, 0.5539], ["C", 0.8333, 0.8333, 0.5539], ["C", 0.6667, 1.0, 0.5539], ["C", 0.8333, 0.3333, 0.5539], ["C", 0.0, 0.6667, 0.5539], ["C", 0.0, 0.1667, 0.5539], ["Si", 0.1667, 0.5, 0.5107], ["Si", 0.3333, 0.8333, 0.5107], ["Si", 0.1667, 1.0, 0.5107], ["Si", 0.3333, 0.3333, 0.5107], ["Si", 0.5, 0.6667, 0.5107], ["Si", 0.5, 0.1667, 0.5107], ["Si", 0.6667, 0.5, 0.5107], ["Si", 0.8333, 0.8333, 0.5107], ["Si", 0.6667, 1.0, 0.5107], ["Si", 0.8333, 0.3333, 0.5107], ["Si", 0.0, 0.6667, 0.5107], ["Si", 0.0, 0.1667, 0.5107], ["C", 0.1667, 0.6667, 0.4963], ["C", 0.3333, 0.0, 0.4963], ["C", 0.1667, 0.1667, 0.4963], ["C", 0.3333, 0.5, 0.4963], ["C", 0.5, 0.8333, 0.4963], ["C", 0.5, 0.3333, 0.4963], ["C", 0.6667, 0.6667, 0.4963], ["C", 0.8333, 0.0, 0.4963], ["C", 0.6667, 0.1667, 0.4963], ["C", 0.8333, 0.5, 0.4963], ["C", 0.0, 0.8333, 0.4963], ["C", 0.0, 0.3333, 0.4963], ["Si", 0.1667, 0.6667, 0.4532], ["Si", 0.3333, 0.0, 0.4532], ["Si", 0.1667, 0.1667, 0.4532], ["Si", 0.3333, 0.5, 0.4532], ["Si", 0.5, 0.8333, 0.4532], ["Si", 0.5, 0.3333, 0.4532], ["Si", 0.6667, 0.6667, 0.4532], ["Si", 0.8333, 0.0, 0.4532], ["Si", 0.6667, 0.1667, 0.4532], ["Si", 0.8333, 0.5, 0.4532], ["Si", 0.0, 0.8333, 0.4532], ["Si", 0.0, 0.3333, 0.4532], ["C", 1.0, 0.5, 0.439], ["C", 0.1667, 0.8333, 0.439], ["C", 0.0, 0.0, 0.439], ["C", 0.1667, 0.3333, 0.439], ["C", 0.3333, 0.6667, 0.439], ["C", 0.3333, 0.1667, 0.439], ["C", 0.5, 0.5, 0.439], ["C", 0.6667, 0.8333, 0.439], ["C", 0.5, 1.0, 0.439], ["C", 0.6667, 0.3333, 0.439], ["C", 0.8333, 0.6667, 0.439], ["C", 0.8333, 0.1667, 0.439], ["Si", 1.0, 0.5, 0.3957], ["Si", 0.1667, 0.8333, 0.3957], ["Si", 0.0, 0.0, 0.3957], ["Si", 0.1667, 0.3333, 0.3957], ["Si", 0.3333, 0.6667, 0.3957], ["Si", 0.3333, 0.1667, 0.3957], ["Si", 0.5, 0.5, 0.3957], ["Si", 0.6667, 0.8333, 0.3957], ["Si", 0.5, 1.0, 0.3957], ["Si", 0.6667, 0.3333, 0.3957], ["Si", 0.8333, 0.6667, 0.3957], ["Si", 0.8333, 0.1667, 0.3957], ["C", 0.1667, 0.6667, 0.3813], ["C", 0.3333, 0.0, 0.3813], ["C", 0.1667, 0.1667, 0.3813], ["C", 0.3333, 0.5, 0.3813], ["C", 0.5, 0.8333, 0.3813], ["C", 0.5, 0.3333, 0.3813], ["C", 0.6667, 0.6667, 0.3813], ["C", 0.8333, 0.0, 0.3813], ["C", 0.6667, 0.1667, 0.3813], ["C", 0.8333, 0.5, 0.3813], ["C", 0.0, 0.8333, 0.3813], ["C", 0.0, 0.3333, 0.3813], ["H", 0.1667, 0.6667, 0.3569], ["H", 0.3333, 0.0, 0.3569], ["H", 0.1667, 0.1667, 0.3569], ["H", 0.3333, 0.5, 0.3569], ["H", 0.5, 0.8333, 0.3569], ["H", 0.5, 0.3333, 0.3569], ["H", 0.6667, 0.6667, 0.3569], ["H", 0.8333, 0.0, 0.3569], ["H", 0.6667, 0.1667, 0.3569], ["H", 0.8333, 0.5, 0.3569], ["H", 0.0, 0.8333, 0.3569], ["H", 0.0, 0.3333, 0.3569], ["Si", 0.0042, 0.5058, 0.0002], ["Si", 0.1681, 0.8407, 0.0023], ["Si", 0.0057, 0.0083, 0.9996], ["Si", 0.1697, 0.3394, 0.0004], ["Si", 0.3387, 0.6797, 0.9978], ["Si", 0.3364, 0.1719, 0.0013], ["Si", 0.4998, 0.5048, 0.0026], ["Si", 0.6677, 0.8365, 0.0004], ["Si", 0.5034, 0.0067, 0.9988], ["Si", 0.6692, 0.3396, 0.0021], ["Si", 0.8316, 0.6677, 0.0002], ["Si", 0.8355, 0.1725, 0.9999], ["C", 0.1693, 0.672, 0.0141], ["C", 0.337, 0.0051, 0.0145], ["C", 0.1698, 0.173, 0.0149], ["C", 0.333, 0.5083, 0.0139], ["C", 0.5029, 0.8405, 0.0141], ["C", 0.502, 0.3376, 0.0156], ["C", 0.6687, 0.6706, 0.0151], ["C", 0.8367, 0.0059, 0.0137], ["C", 0.669, 0.1713, 0.0142], ["C", 0.8376, 0.5048, 0.0148], ["C", 0.9983, 0.8373, 0.0143], ["C", 0.0021, 0.3382, 0.0138], ["Si", 0.1674, 0.6673, 0.0574], ["Si", 0.3344, 0.0008, 0.0576], ["Si", 0.167, 0.1677, 0.0577], ["Si", 0.3329, 0.5019, 0.0573], ["Si", 0.5001, 0.8344, 0.0571], ["Si", 0.5002, 0.3337, 0.0582], ["Si", 0.6674, 0.6676, 0.0579], ["Si", 0.834, 0.0011, 0.0571], ["Si", 0.6668, 0.1667, 0.0575], ["Si", 0.8344, 0.501, 0.0578], ["Si", 0.9991, 0.834, 0.0575], ["Si", 0.0002, 0.334, 0.0574], ["C", 0.1667, 0.5, 0.0717], ["C", 0.3333, 0.8333, 0.0717], ["C", 0.1667, 1.0, 0.0717], ["C", 0.3333, 0.3333, 0.0717], ["C", 0.5, 0.6667, 0.0717], ["C", 0.5, 0.1667, 0.0717], ["C", 0.6667, 0.5, 0.0717], ["C", 0.8333, 0.8333, 0.0717], ["C", 0.6667, 1.0, 0.0717], ["C", 0.8333, 0.3333, 0.0717], ["C", 0.0, 0.6667, 0.0717], ["C", 0.0, 0.1667, 0.0717], ["Si", 0.1667, 0.5, 0.115], ["Si", 0.3333, 0.8333, 0.115], ["Si", 0.1667, 1.0, 0.115], ["Si", 0.3333, 0.3333, 0.115], ["Si", 0.5, 0.6667, 0.115], ["Si", 0.5, 0.1667, 0.115], ["Si", 0.6667, 0.5, 0.115], ["Si", 0.8333, 0.8333, 0.115], ["Si", 0.6667, 1.0, 0.115], ["Si", 0.8333, 0.3333, 0.115], ["Si", 0.0, 0.6667, 0.115], ["Si", 0.0, 0.1667, 0.115], ["C", 0.1667, 0.6667, 0.1294], ["C", 0.3333, 0.0, 0.1294], ["C", 0.1667, 0.1667, 0.1294], ["C", 0.3333, 0.5, 0.1294], ["C", 0.5, 0.8333, 0.1294], ["C", 0.5, 0.3333, 0.1294], ["C", 0.6667, 0.6667, 0.1294], ["C", 0.8333, 0.0, 0.1294], ["C", 0.6667, 0.1667, 0.1294], ["C", 0.8333, 0.5, 0.1294], ["C", 0.0, 0.8333, 0.1294], ["C", 0.0, 0.3333, 0.1294], ["Si", 0.1667, 0.6667, 0.1725], ["Si", 0.3333, 0.0, 0.1725], ["Si", 0.1667, 0.1667, 0.1725], ["Si", 0.3333, 0.5, 0.1725], ["Si", 0.5, 0.8333, 0.1725], ["Si", 0.5, 0.3333, 0.1725], ["Si", 0.6667, 0.6667, 0.1725], ["Si", 0.8333, 0.0, 0.1725], ["Si", 0.6667, 0.1667, 0.1725], ["Si", 0.8333, 0.5, 0.1725], ["Si", 0.0, 0.8333, 0.1725], ["Si", 0.0, 0.3333, 0.1725], ["C", 1.0, 0.5, 0.1867], ["C", 0.1667, 0.8333, 0.1867], ["C", 0.0, 0.0, 0.1867], ["C", 0.1667, 0.3333, 0.1867], ["C", 0.3333, 0.6667, 0.1867], ["C", 0.3333, 0.1667, 0.1867], ["C", 0.5, 0.5, 0.1867], ["C", 0.6667, 0.8333, 0.1867], ["C", 0.5, 1.0, 0.1867], ["C", 0.6667, 0.3333, 0.1867], ["C", 0.8333, 0.6667, 0.1867], ["C", 0.8333, 0.1667, 0.1867], ["Si", 1.0, 0.5, 0.2299], ["Si", 0.1667, 0.8333, 0.2299], ["Si", 0.0, 0.0, 0.2299], ["Si", 0.1667, 0.3333, 0.2299], ["Si", 0.3333, 0.6667, 0.2299], ["Si", 0.3333, 0.1667, 0.2299], ["Si", 0.5, 0.5, 0.2299], ["Si", 0.6667, 0.8333, 0.2299], ["Si", 0.5, 1.0, 0.2299], ["Si", 0.6667, 0.3333, 0.2299], ["Si", 0.8333, 0.6667, 0.2299], ["Si", 0.8333, 0.1667, 0.2299], ["C", 0.1667, 0.6667, 0.2443], ["C", 0.3333, 0.0, 0.2443], ["C", 0.1667, 0.1667, 0.2443], ["C", 0.3333, 0.5, 0.2443], ["C", 0.5, 0.8333, 0.2443], ["C", 0.5, 0.3333, 0.2443], ["C", 0.6667, 0.6667, 0.2443], ["C", 0.8333, 0.0, 0.2443], ["C", 0.6667, 0.1667, 0.2443], ["C", 0.8333, 0.5, 0.2443], ["C", 0.0, 0.8333, 0.2443], ["C", 0.0, 0.3333, 0.2443], ["H", 0.1667, 0.6667, 0.2688], ["H", 0.3333, 0.0, 0.2688], ["H", 0.1667, 0.1667, 0.2688], ["H", 0.3333, 0.5, 0.2688], ["H", 0.5, 0.8333, 0.2688], ["H", 0.5, 0.3333, 0.2688], ["H", 0.6667, 0.6667, 0.2688], ["H", 0.8333, 0.0, 0.2688], ["H", 0.6667, 0.1667, 0.2688], ["H", 0.8333, 0.5, 0.2688], ["H", 0.0, 0.8333, 0.2688], ["H", 0.0, 0.3333, 0.2688], ["Hf", 0.0215, 0.6971, 0.9389], ["O", 0.3254, 0.5634, 0.8349], ["O", 0.8066, 0.9304, 0.8821], ["Y", 0.8262, 0.974, 0.9329], ["Y", 0.1473, 0.0022, 0.6959], ["O", 0.833, 0.6836, 0.7979], ["Hf", 0.6876, 0.2074, 0.9325], ["O", 0.0614, 0.8516, 0.7341], ["O", 0.6721, 0.3471, 0.9645], ["Hf", 0.3588, 0.7589, 0.8333], ["O", 0.2207, 0.4845, 0.9021], ["O", 0.5172, 0.5073, 0.6615], ["O", 0.9716, 0.0673, 0.7169], ["O", 0.3541, 0.0075, 0.7171], ["O", 0.3969, 0.3626, 0.9123], ["O", 0.8468, 0.5733, 0.8553], ["O", 0.8702, 0.3551, 0.906], ["Hf", 0.4525, 0.2, 0.8735], ["O", 0.0126, 0.5773, 0.7763], ["Hf", 0.5523, 0.1315, 0.699], ["O", 0.8289, 0.6484, 0.9623], ["O", 0.1485, 0.2027, 0.8344], ["O", 0.5384, 0.4694, 0.7825], ["O", 0.9844, 0.9914, 0.663], ["Hf", 0.881, 0.7887, 0.7552], ["O", 0.2022, 0.6615, 0.7251], ["O", 0.1891, 0.741, 0.9114], ["O", 0.3043, 0.0484, 0.8458], ["O", 0.5944, 0.3004, 0.9103], ["Hf", 0.1785, 0.0572, 0.8086], ["Y", 0.2484, 0.8434, 0.754], ["O", 0.9632, 0.3032, 0.7631], ["O", 0.4988, 0.5035, 0.966], ["O", 0.021, 0.1891, 0.9124], ["O", 0.1744, 0.7548, 0.849], ["O", 0.7912, 0.5914, 0.7331], ["O", 0.0238, 0.4751, 0.8313], ["Hf", 0.3399, 0.3573, 0.6849], ["Hf", 0.5991, 0.4679, 0.9335], ["O", 0.2425, 0.3431, 0.7717], ["Hf", 0.0037, 0.6609, 0.8152], ["O", 0.8363, 0.1823, 0.9616], ["Hf", 0.6632, 0.0038, 0.8655], ["Hf", 0.4064, 0.8481, 0.9238], ["O", 0.6726, 0.8177, 0.665], ["O", 0.0088, 0.9108, 0.8515], ["O", 0.5127, 0.0218, 0.9611], ["Y", 0.4252, 0.5389, 0.8753], ["O", 0.4852, 0.4792, 0.7181], ["Hf", 0.1791, 0.6672, 0.6824], ["Hf", 0.7938, 0.9984, 0.6923], ["O", 0.6257, 0.1778, 0.8625], ["Hf", 0.6817, 0.627, 0.6978], ["O", 0.6408, 0.3019, 0.6667], ["Hf", 0.4258, 0.3156, 0.7531], ["Hf", 0.6482, 0.5086, 0.8185], ["Hf", 0.8117, 0.7391, 0.871], ["O", 0.164, 0.8353, 0.664], ["Hf", 0.0581, 0.1894, 0.7527], ["O", 0.3333, 0.1764, 0.9642], ["O", 0.165, 0.3373, 0.9623], ["O", 0.6651, 0.6313, 0.9054], ["O", 0.0052, 0.5012, 0.665], ["O", 0.6826, 0.0692, 0.7166], ["O", 0.4647, 0.7867, 0.8844], ["O", 0.6703, 0.8352, 0.9638], ["O", 0.3468, 0.7085, 0.9609], ["O", 0.4998, 0.3803, 0.8519], ["Hf", 0.0185, 0.1066, 0.867], ["O", 0.1601, 0.8457, 0.9651], ["O", 0.1255, 0.8556, 0.7963], ["O", 0.975, 0.7961, 0.906], ["O", 0.3766, 0.0038, 0.9018], ["O", 0.4959, 0.9935, 0.6634], ["O", 0.175, 0.3466, 0.6633], ["O", 0.1833, 0.0926, 0.8947], ["O", 0.2997, 0.7263, 0.7909], ["Y", 0.8142, 0.4012, 0.7568], ["O", 0.02, 0.0259, 0.9621], ["O", 0.748, 0.3835, 0.811], ["O", 0.8235, 0.6585, 0.6649], ["O", 0.6475, 0.0189, 0.9137], ["O", 0.5596, 0.9184, 0.8288], ["O", 0.8319, 0.1531, 0.6625], ["O", 0.5887, 0.2801, 0.7367], ["O", 0.8696, 0.1775, 0.8558], ["Hf", 0.2174, 0.2063, 0.9333], ["O", 0.6397, 0.6655, 0.8449], ["O", 0.2474, 0.2219, 0.7212], ["Y", 0.165, 0.4835, 0.7906], ["Hf", 0.8386, 0.36, 0.8511], ["O", 0.7471, 0.8057, 0.7238], ["O", 0.9998, 0.0176, 0.7798], ["O", 0.3295, 0.181, 0.6641], ["Hf", 0.0577, 0.3896, 0.9267], ["Hf", 0.1749, 0.8941, 0.8796], ["O", 0.0134, 0.5136, 0.9614], ["O", 0.3357, 0.1364, 0.7795], ["O", 0.3392, 0.658, 0.663]]}, "structure_after_r2scan": {"lattice_angstrom": [[9.228, 5.328, 0.0], [-9.228, 5.328, 0.0], [0.0, 0.0, 43.801]], "sites_fractional": [["Si", 0.9969, 0.4962, 0.6267], ["Si", 0.1641, 0.832, 0.6247], ["Si", 0.9938, 0.9963, 0.6251], ["Si", 0.1642, 0.333, 0.6252], ["Si", 0.3352, 0.6648, 0.6246], ["Si", 0.3303, 0.1654, 0.6248], ["Si", 0.503, 0.5001, 0.6243], ["Si", 0.6647, 0.8303, 0.6252], ["Si", 0.4985, 0.9963, 0.6253], ["Si", 0.6611, 0.3251, 0.6294], ["Si", 0.8303, 0.6624, 0.627], ["Si", 0.8319, 0.1628, 0.6254], ["C", 0.1653, 0.6646, 0.6116], ["C", 0.3313, 0.999, 0.6115], ["C", 0.1633, 0.1647, 0.6114], ["C", 0.3338, 0.4979, 0.611], ["C", 0.4991, 0.8311, 0.6108], ["C", 0.4993, 0.3305, 0.6118], ["C", 0.6672, 0.6655, 0.611], ["C", 0.8302, 0.9971, 0.6103], ["C", 0.6653, 0.1648, 0.6119], ["C", 0.8287, 0.4944, 0.6134], ["C", 0.9967, 0.8297, 0.6116], ["C", 0.9981, 0.3319, 0.6117], ["Si", 0.1661, 0.6662, 0.5684], ["Si", 0.3329, 1.0, 0.5682], ["Si", 0.1659, 0.1663, 0.5682], ["Si", 0.3335, 0.4996, 0.568], ["Si", 0.5002, 0.8331, 0.5681], ["Si", 0.5005, 0.3327, 0.5685], ["Si", 0.6671, 0.6667, 0.5681], ["Si", 0.8325, 0.9994, 0.5679], ["Si", 0.6666, 0.1669, 0.5688], ["Si", 0.8319, 0.4983, 0.5693], ["Si", 0.9989, 0.8322, 0.5684], ["Si", 0.9995, 0.3331, 0.5684], ["C", 0.1667, 0.5, 0.5539], ["C", 0.3333, 0.8333, 0.5539], ["C", 0.1667, 1.0, 0.5539], ["C", 0.3333, 0.3333, 0.5539], ["C", 0.5, 0.6667, 0.5539], ["C", 0.5, 0.1667, 0.5539], ["C", 0.6667, 0.5, 0.5539], ["C", 0.8333, 0.8333, 0.5539], ["C", 0.6667, 1.0, 0.5539], ["C", 0.8333, 0.3333, 0.5539], ["C", 0.0, 0.6667, 0.5539], ["C", 0.0, 0.1667, 0.5539], ["Si", 0.1667, 0.5, 0.5107], ["Si", 0.3333, 0.8333, 0.5107], ["Si", 0.1667, 1.0, 0.5107], ["Si", 0.3333, 0.3333, 0.5107], ["Si", 0.5, 0.6667, 0.5107], ["Si", 0.5, 0.1667, 0.5107], ["Si", 0.6667, 0.5, 0.5107], ["Si", 0.8333, 0.8333, 0.5107], ["Si", 0.6667, 1.0, 0.5107], ["Si", 0.8333, 0.3333, 0.5107], ["Si", 0.0, 0.6667, 0.5107], ["Si", 0.0, 0.1667, 0.5107], ["C", 0.1667, 0.6667, 0.4963], ["C", 0.3333, 0.0, 0.4963], ["C", 0.1667, 0.1667, 0.4963], ["C", 0.3333, 0.5, 0.4963], ["C", 0.5, 0.8333, 0.4963], ["C", 0.5, 0.3333, 0.4963], ["C", 0.6667, 0.6667, 0.4963], ["C", 0.8333, 0.0, 0.4963], ["C", 0.6667, 0.1667, 0.4963], ["C", 0.8333, 0.5, 0.4963], ["C", 0.0, 0.8333, 0.4963], ["C", 0.0, 0.3333, 0.4963], ["Si", 0.1667, 0.6667, 0.4532], ["Si", 0.3333, 0.0, 0.4532], ["Si", 0.1667, 0.1667, 0.4532], ["Si", 0.3333, 0.5, 0.4532], ["Si", 0.5, 0.8333, 0.4532], ["Si", 0.5, 0.3333, 0.4532], ["Si", 0.6667, 0.6667, 0.4532], ["Si", 0.8333, 0.0, 0.4532], ["Si", 0.6667, 0.1667, 0.4532], ["Si", 0.8333, 0.5, 0.4532], ["Si", 0.0, 0.8333, 0.4532], ["Si", 0.0, 0.3333, 0.4532], ["C", 1.0, 0.5, 0.439], ["C", 0.1667, 0.8333, 0.439], ["C", 0.0, 0.0, 0.439], ["C", 0.1667, 0.3333, 0.439], ["C", 0.3333, 0.6667, 0.439], ["C", 0.3333, 0.1667, 0.439], ["C", 0.5, 0.5, 0.439], ["C", 0.6667, 0.8333, 0.439], ["C", 0.5, 1.0, 0.439], ["C", 0.6667, 0.3333, 0.439], ["C", 0.8333, 0.6667, 0.439], ["C", 0.8333, 0.1667, 0.439], ["Si", 1.0, 0.5, 0.3957], ["Si", 0.1667, 0.8333, 0.3957], ["Si", 0.0, 0.0, 0.3957], ["Si", 0.1667, 0.3333, 0.3957], ["Si", 0.3333, 0.6667, 0.3957], ["Si", 0.3333, 0.1667, 0.3957], ["Si", 0.5, 0.5, 0.3957], ["Si", 0.6667, 0.8333, 0.3957], ["Si", 0.5, 1.0, 0.3957], ["Si", 0.6667, 0.3333, 0.3957], ["Si", 0.8333, 0.6667, 0.3957], ["Si", 0.8333, 0.1667, 0.3957], ["C", 0.1667, 0.6667, 0.3813], ["C", 0.3333, 0.0, 0.3813], ["C", 0.1667, 0.1667, 0.3813], ["C", 0.3333, 0.5, 0.3813], ["C", 0.5, 0.8333, 0.3813], ["C", 0.5, 0.3333, 0.3813], ["C", 0.6667, 0.6667, 0.3813], ["C", 0.8333, 0.0, 0.3813], ["C", 0.6667, 0.1667, 0.3813], ["C", 0.8333, 0.5, 0.3813], ["C", 0.0, 0.8333, 0.3813], ["C", 0.0, 0.3333, 0.3813], ["H", 0.1667, 0.6667, 0.3569], ["H", 0.3333, 0.0, 0.3569], ["H", 0.1667, 0.1667, 0.3569], ["H", 0.3333, 0.5, 0.3569], ["H", 0.5, 0.8333, 0.3569], ["H", 0.5, 0.3333, 0.3569], ["H", 0.6667, 0.6667, 0.3569], ["H", 0.8333, 0.0, 0.3569], ["H", 0.6667, 0.1667, 0.3569], ["H", 0.8333, 0.5, 0.3569], ["H", 0.0, 0.8333, 0.3569], ["H", 0.0, 0.3333, 0.3569], ["Si", 0.0025, 0.5005, 0.0001], ["Si", 0.1679, 0.8381, 0.0016], ["Si", 0.0044, 0.003, 1.0], ["Si", 0.1688, 0.3348, 0.9995], ["Si", 0.3366, 0.6739, 0.9979], ["Si", 0.3373, 0.1702, 0.0008], ["Si", 0.5, 0.503, 0.0018], ["Si", 0.6646, 0.8318, 0.0002], ["Si", 0.5014, 0.0019, 0.9987], ["Si", 0.6684, 0.337, 0.0013], ["Si", 0.8329, 0.6671, 0.0007], ["Si", 0.8347, 0.1679, 0.9996], ["C", 0.1677, 0.6687, 0.0138], ["C", 0.3365, 0.0029, 0.0142], ["C", 0.1695, 0.1696, 0.0144], ["C", 0.3322, 0.5038, 0.0135], ["C", 0.5007, 0.8365, 0.0141], ["C", 0.5021, 0.3359, 0.0152], ["C", 0.6679, 0.6682, 0.0151], ["C", 0.8352, 0.0016, 0.0134], ["C", 0.6682, 0.1684, 0.0136], ["C", 0.8364, 0.5014, 0.0145], ["C", 0.9998, 0.8355, 0.0148], ["C", 0.0015, 0.334, 0.0135], ["Si", 0.1669, 0.6667, 0.0572], ["Si", 0.3342, 0.0004, 0.0575], ["Si", 0.1671, 0.1672, 0.0575], ["Si", 0.3326, 0.5009, 0.0571], ["Si", 0.4997, 0.8338, 0.0571], ["Si", 0.5003, 0.3335, 0.0579], ["Si", 0.667, 0.667, 0.0577], ["Si", 0.8336, 0.0002, 0.0571], ["Si", 0.6667, 0.1664, 0.0572], ["Si", 0.834, 0.5003, 0.0576], ["Si", 0.9995, 0.8337, 0.0577], ["Si", 0.0002, 0.3334, 0.0573], ["C", 0.1667, 0.5, 0.0717], ["C", 0.3333, 0.8333, 0.0717], ["C", 0.1667, 1.0, 0.0717], ["C", 0.3333, 0.3333, 0.0717], ["C", 0.5, 0.6667, 0.0717], ["C", 0.5, 0.1667, 0.0717], ["C", 0.6667, 0.5, 0.0717], ["C", 0.8333, 0.8333, 0.0717], ["C", 0.6667, 1.0, 0.0717], ["C", 0.8333, 0.3333, 0.0717], ["C", 0.0, 0.6667, 0.0717], ["C", 0.0, 0.1667, 0.0717], ["Si", 0.1667, 0.5, 0.115], ["Si", 0.3333, 0.8333, 0.115], ["Si", 0.1667, 1.0, 0.115], ["Si", 0.3333, 0.3333, 0.115], ["Si", 0.5, 0.6667, 0.115], ["Si", 0.5, 0.1667, 0.115], ["Si", 0.6667, 0.5, 0.115], ["Si", 0.8333, 0.8333, 0.115], ["Si", 0.6667, 1.0, 0.115], ["Si", 0.8333, 0.3333, 0.115], ["Si", 0.0, 0.6667, 0.115], ["Si", 0.0, 0.1667, 0.115], ["C", 0.1667, 0.6667, 0.1294], ["C", 0.3333, 0.0, 0.1294], ["C", 0.1667, 0.1667, 0.1294], ["C", 0.3333, 0.5, 0.1294], ["C", 0.5, 0.8333, 0.1294], ["C", 0.5, 0.3333, 0.1294], ["C", 0.6667, 0.6667, 0.1294], ["C", 0.8333, 0.0, 0.1294], ["C", 0.6667, 0.1667, 0.1294], ["C", 0.8333, 0.5, 0.1294], ["C", 0.0, 0.8333, 0.1294], ["C", 0.0, 0.3333, 0.1294], ["Si", 0.1667, 0.6667, 0.1725], ["Si", 0.3333, 0.0, 0.1725], ["Si", 0.1667, 0.1667, 0.1725], ["Si", 0.3333, 0.5, 0.1725], ["Si", 0.5, 0.8333, 0.1725], ["Si", 0.5, 0.3333, 0.1725], ["Si", 0.6667, 0.6667, 0.1725], ["Si", 0.8333, 0.0, 0.1725], ["Si", 0.6667, 0.1667, 0.1725], ["Si", 0.8333, 0.5, 0.1725], ["Si", 0.0, 0.8333, 0.1725], ["Si", 0.0, 0.3333, 0.1725], ["C", 1.0, 0.5, 0.1867], ["C", 0.1667, 0.8333, 0.1867], ["C", 0.0, 0.0, 0.1867], ["C", 0.1667, 0.3333, 0.1867], ["C", 0.3333, 0.6667, 0.1867], ["C", 0.3333, 0.1667, 0.1867], ["C", 0.5, 0.5, 0.1867], ["C", 0.6667, 0.8333, 0.1867], ["C", 0.5, 1.0, 0.1867], ["C", 0.6667, 0.3333, 0.1867], ["C", 0.8333, 0.6667, 0.1867], ["C", 0.8333, 0.1667, 0.1867], ["Si", 1.0, 0.5, 0.2299], ["Si", 0.1667, 0.8333, 0.2299], ["Si", 0.0, 0.0, 0.2299], ["Si", 0.1667, 0.3333, 0.2299], ["Si", 0.3333, 0.6667, 0.2299], ["Si", 0.3333, 0.1667, 0.2299], ["Si", 0.5, 0.5, 0.2299], ["Si", 0.6667, 0.8333, 0.2299], ["Si", 0.5, 1.0, 0.2299], ["Si", 0.6667, 0.3333, 0.2299], ["Si", 0.8333, 0.6667, 0.2299], ["Si", 0.8333, 0.1667, 0.2299], ["C", 0.1667, 0.6667, 0.2443], ["C", 0.3333, 0.0, 0.2443], ["C", 0.1667, 0.1667, 0.2443], ["C", 0.3333, 0.5, 0.2443], ["C", 0.5, 0.8333, 0.2443], ["C", 0.5, 0.3333, 0.2443], ["C", 0.6667, 0.6667, 0.2443], ["C", 0.8333, 0.0, 0.2443], ["C", 0.6667, 0.1667, 0.2443], ["C", 0.8333, 0.5, 0.2443], ["C", 0.0, 0.8333, 0.2443], ["C", 0.0, 0.3333, 0.2443], ["H", 0.1667, 0.6667, 0.2688], ["H", 0.3333, 0.0, 0.2688], ["H", 0.1667, 0.1667, 0.2688], ["H", 0.3333, 0.5, 0.2688], ["H", 0.5, 0.8333, 0.2688], ["H", 0.5, 0.3333, 0.2688], ["H", 0.6667, 0.6667, 0.2688], ["H", 0.8333, 0.0, 0.2688], ["H", 0.6667, 0.1667, 0.2688], ["H", 0.8333, 0.5, 0.2688], ["H", 0.0, 0.8333, 0.2688], ["H", 0.0, 0.3333, 0.2688], ["Hf", 0.0176, 0.6836, 0.9406], ["O", 0.3202, 0.536, 0.8335], ["O", 0.7959, 0.8986, 0.883], ["Y", 0.8193, 0.9589, 0.9334], ["Y", 0.1365, 0.9836, 0.6953], ["O", 0.8212, 0.642, 0.7964], ["Hf", 0.6799, 0.1883, 0.9335], ["O", 0.0607, 0.8188, 0.7312], ["O", 0.6683, 0.3392, 0.9633], ["Hf", 0.3501, 0.7305, 0.8337], ["O", 0.2086, 0.4654, 0.8996], ["O", 0.5091, 0.4971, 0.6623], ["O", 0.9554, 0.0269, 0.7181], ["O", 0.3499, 0.9951, 0.7155], ["O", 0.371, 0.3327, 0.9111], ["O", 0.8366, 0.5435, 0.8544], ["O", 0.8612, 0.3312, 0.9048], ["Hf", 0.4493, 0.1652, 0.871], ["O", 0.0033, 0.5371, 0.7768], ["Hf", 0.5499, 0.1212, 0.6983], ["O", 0.8402, 0.6597, 0.9633], ["O", 0.1313, 0.1668, 0.8335], ["O", 0.5265, 0.4241, 0.7834], ["O", 0.9829, 0.992, 0.6621], ["Hf", 0.8839, 0.7544, 0.7546], ["O", 0.2149, 0.6542, 0.7256], ["O", 0.1839, 0.7208, 0.912], ["O", 0.2899, 0.0161, 0.8448], ["O", 0.5766, 0.2645, 0.9093], ["Hf", 0.1606, 0.0191, 0.8083], ["Y", 0.2547, 0.835, 0.7544], ["O", 0.9546, 0.2686, 0.7633], ["O", 0.4996, 0.5016, 0.9651], ["O", 0.0132, 0.1721, 0.9116], ["O", 0.1639, 0.7262, 0.8485], ["O", 0.8032, 0.5497, 0.7333], ["O", 0.0158, 0.4411, 0.8314], ["Hf", 0.3327, 0.3429, 0.6853], ["Hf", 0.5634, 0.4246, 0.9328], ["O", 0.2323, 0.3055, 0.7725], ["Hf", 0.9944, 0.6258, 0.8148], ["O", 0.8347, 0.171, 0.9611], ["Hf", 0.6536, 0.9715, 0.8653], ["Hf", 0.401, 0.8289, 0.9238], ["O", 0.6676, 0.8292, 0.6624], ["O", 0.9947, 0.8783, 0.8505], ["O", 0.5086, 0.0114, 0.9607], ["Y", 0.4152, 0.5089, 0.8744], ["O", 0.4833, 0.4416, 0.7191], ["Hf", 0.178, 0.6661, 0.6836], ["Hf", 0.7936, 0.9906, 0.6898], ["O", 0.6178, 0.1458, 0.8595], ["Hf", 0.687, 0.573, 0.6999], ["O", 0.6416, 0.307, 0.6672], ["Hf", 0.4105, 0.2781, 0.7532], ["Hf", 0.6408, 0.4754, 0.8191], ["Hf", 0.7991, 0.7052, 0.8716], ["O", 0.1624, 0.8304, 0.6629], ["Hf", 0.0461, 0.1544, 0.7531], ["O", 0.341, 0.1788, 0.9633], ["O", 0.1601, 0.3244, 0.9613], ["O", 0.6474, 0.5864, 0.9043], ["O", 0.0081, 0.5037, 0.6642], ["O", 0.6791, 0.0565, 0.7151], ["O", 0.4581, 0.7637, 0.8843], ["O", 0.6603, 0.8268, 0.9635], ["O", 0.3413, 0.6939, 0.9608], ["O", 0.4869, 0.3475, 0.8516], ["Hf", 0.0071, 0.0741, 0.8672], ["O", 0.1621, 0.8425, 0.9643], ["O", 0.1045, 0.8186, 0.794], ["O", 0.9631, 0.7592, 0.9048], ["O", 0.368, 0.9775, 0.8998], ["O", 0.4942, 0.9932, 0.6619], ["O", 0.1757, 0.3429, 0.6628], ["O", 0.1596, 0.0537, 0.8961], ["O", 0.2863, 0.7009, 0.7918], ["Y", 0.8013, 0.3569, 0.7598], ["O", 0.0161, 0.0134, 0.962], ["O", 0.7392, 0.3488, 0.812], ["O", 0.8205, 0.6551, 0.6643], ["O", 0.6414, 0.0027, 0.913], ["O", 0.5512, 0.8884, 0.8282], ["O", 0.8352, 0.1535, 0.6624], ["O", 0.58, 0.2533, 0.7374], ["O", 0.8588, 0.1429, 0.8549], ["Hf", 0.1978, 0.1753, 0.9337], ["O", 0.6319, 0.6363, 0.8441], ["O", 0.2313, 0.2006, 0.7206], ["Y", 0.1596, 0.4541, 0.7909], ["Hf", 0.834, 0.3292, 0.8524], ["O", 0.7445, 0.7525, 0.7231], ["O", 0.986, 0.9777, 0.779], ["O", 0.323, 0.1725, 0.6634], ["Hf", 0.0521, 0.374, 0.9259], ["Hf", 0.1625, 0.8627, 0.8796], ["O", 0.0076, 0.5002, 0.9611], ["O", 0.314, 0.0873, 0.7775], ["O", 0.334, 0.6616, 0.662]]}, "definitions": "The barrier for holes is the channel's valence edge less the insulator's, and that for electrons is the insulator's conduction edge less the channel's. By our own rule, the glass's valence edge passes over one filled level for every 20 anions, which in oxides usually puts it 0.2 to 0.7 eV under the highest, and with nitrogen can put it further. Its conduction edge passes over up to as many empty levels that are spread over fewer than ten atoms.", "run_times": ["r²SCAN and HSE06 on the channel's crystal (8 atoms): 8 s on 16 vCPUs (Intel Xeon).", "melt, quench and vibrations of the glass with PET-MAD, 6 runs (87 atoms): 1,227 to 1,283 s each on 4 vCPUs (AMD EPYC).", "r²SCAN relaxation of the glass in the DFT code, 6 runs (87 atoms): 89 to 566 s each on 16 vCPUs (AMD EPYC, Intel Xeon).", "levels of the glass in the DFT code, once with HSE06 and twice with dielectric-dependent PBE0, 6 runs (87 atoms): 328 to 394 s each on 16 vCPUs (AMD EPYC).", "melt and quench of the insulator on the channel with PET-MAD, 10 runs (267 atoms): 871 to 2,820 s each on 16 vCPUs (AMD EPYC, Intel Xeon).", "r²SCAN relaxation of the stack in the DFT code, 10 runs (363 atoms): 194 to 399 s each on 16 vCPUs (AMD EPYC, Intel Xeon)."]}